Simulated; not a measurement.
{"formula": "Y2PdSb2", "space_group": "P6_3mc", "property": "Mössbauer parameters", "of": {"nucleus": "121Sb"}, "method": {"name": "r²SCAN+rVV10", "program": "dft", "known_error": "In our tests its isomer shifts missed 16 measured ones by 0.5 mm/s on average, and its quadrupole couplings missed 83 measured ones of various elements, three of them Sb's, by 10% in the median."}, "notes": ["The parameters are for atoms at rest. Velocities are for the γ ray of 37.13 keV. The coupling is eQVzz, for the ground level's tabulated quadrupole moment Q of −543 mb (Stone, IAEA, INDC(NDS)-0833, 2021). A site's number counts its element's sites in the structure's order.", "The isomer shift is against InSb, from the density at the nucleus by a straight line that is fitted to the measured shifts of 16 sites. In our tests that line put InSb itself at +0.47 mm/s, and not at zero. How well it ranks similar crystals hasn't been tested.", "Spin–orbit coupling is left out, which can move the gradients at and beside Sb. In our tests it moved some heavy elements' by next to nothing, and Bi's in Bi₂Se₃ by over half."], "structure": {"cell": {"a": 4.513, "c": 14.301}, "sites": [["Y", "2b", "1/3", "2/3", 0], ["Y", "2b", "1/3", "2/3", 0.264], ["Pd", "2a", 0, 0, 0.0955], ["Sb", "2a", 0, 0, 0.3877], ["Sb", "2b", "1/3", "2/3", 0.6442]], "relaxed_in": "r²SCAN+rVV10", "starting_structure": "a calculated one, made by putting other elements into a structure from the Materials Project or the Crystallography Open Database and relaxing it with the learned potential PET-OMat"}, "values": {"sites": {"Sb1": {"isomer_shift_mm_per_s": 1.46, "quadrupole_coupling_mm_per_s": -5.58, "Vzz_1e21_V_per_m2": 12.7, "asymmetry": 0, "Vzz_axis": "along c (towards a neighbouring Pd)"}, "Sb2": {"isomer_shift_mm_per_s": 2.14, "quadrupole_coupling_mm_per_s": 2.86, "Vzz_1e21_V_per_m2": -6.51, "asymmetry": 0, "Vzz_axis": "along c"}}, "mean_isomer_shift_mm_per_s": 1.8}, "ground_state": {"method": "r²SCAN+rVV10", "program": "dft", "energy_above_hull_meV_per_atom": 42, "magnetic_order": "none"}, "notes_on_the_results": {"notes": ["By Löwdin's projections, Sb1's valence shell holds 1.52 s and 3.99 p electrons, of which the p orbital along the axis of Vzz holds 1.26 electrons, and the two across it 1.36 each on average; Sb2's valence shell holds 1.49 s and 3.89 p electrons, of which the p orbital along the axis of Vzz holds 1.33 electrons, and the two across it 1.28 each on average. These counts move charge from anions to cations, so they compare only between sites with like neighbours, and to about 0.03 electron. In our tests an imbalance of under 0.2 electron followed the gradient poorly. In a few test crystals an s electron was worth about −19 mm/s of shift, and a p electron +1."]}, "run_times": {"this_property": ["r²SCAN+rVV10 single point with electric field gradients, 2 runs (10 atoms): 12 s (980 k-points) and 22 s (1,944 k-points) on 16 vCPUs (AMD EPYC).", "r²SCAN+rVV10 single point (10 atoms, 484 k-points): 43 s on 4 vCPUs (AMD EPYC).", "Together these used 12 vCPU-minutes."]}}